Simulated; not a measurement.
{"formula": "Hf2Pt2Au", "space_group": "P4/mbm", "property": "Mössbauer parameters", "of": {"nucleus": "197Au"}, "method": {"name": "r²SCAN", "program": "dft", "known_error": "Those of linear gold(I) were 11 to 38% too small, and those of square-planar gold(III) up to 1.9 mm/s off, most of all where the measured one is near zero."}, "notes": ["Spin–orbit coupling is left out, which can move the gradients at and beside Hf, Pt and Au. In our tests it moved some heavy elements' by next to nothing, and Bi's in Bi₂Se₃ by over half."], "structure": {"cell": {"a": 7.475, "c": 3.31}, "sites": [["Hf", "4g", 0.1681, 0.6681, 0], ["Pt", "4h", 0.3682, 0.8682, 0.5], ["Au", "2b", 0, 0, 0.5]], "relaxed_in": "r²SCAN", "starting_structure": "a calculated one from the Alexandria database"}, "values": {"sites": {"Au": {"isomer_shift_mm_per_s": null, "quadrupole_splitting_mm_per_s": 2.89, "Vzz_1e21_V_per_m2": 27.3, "asymmetry": 0, "Vzz_axis": "along c"}}}, "ground_state": {"method": "r²SCAN", "program": "dft", "energy_above_hull_meV_per_atom": 100, "magnetic_order": "none"}, "notes_on_the_results": {"notes": ["The parameters are for atoms at rest. Velocities are for the γ ray of 77.3 keV. The splitting has the sign of eQVzz, for the ground level's tabulated quadrupole moment Q of +547 mb (Stone, IAEA, INDC(NDS)-0833, 2021).", "At Au the isomer shift comes out as +1.95 mm/s.", "By Löwdin's projections in the DFT code, Au's d orbitals hold 9.62 electrons, and dxy + dx²−y² − (dxz + dyz)/2 − dz² is −0.06, with z along the axis of Vzz. These counts move charge from anions to cations, so they compare only between sites with like neighbours, and to about 0.03 electron. A positive imbalance makes Vzz more positive, but uneven p orbitals, which aren't counted, often outweigh it.", "The isomer shift is against a source in Pt, from the density at the nucleus by a straight line that is fitted to the measured shifts of 12 sites. It misses those by nearly a fifth of their range, so the shift isn't given as a value."]}, "run_times": {"this_property": ["r²SCAN single point with electric field gradients (10 atoms, 2,160 k-points): 81 s on 4 vCPUs (Intel Xeon).", "r²SCAN single point with electric field gradients on a coarser k-mesh as a check (10 atoms, 936 k-points): 90 s on 4 vCPUs (Intel Xeon).", "r²SCAN single point (10 atoms, 500 k-points): 81 s on 4 vCPUs (Intel Xeon).", "Together these used 17 vCPU-minutes."]}}